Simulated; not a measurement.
{"material": "amorphous Fe₅₁Ge₄₉", "nominal_atomic_percent": {"Fe": 51.0, "Ge": 49.0}, "how_its_cells_were_made": "The learned potential PET-OMat-S 1.0 cooled 4 melts of about 100 atoms (starting temperature 1100 K) at 8.5 to 9 K/ps, with its pressure corrected to DFT's, to 45% of their starting temperature, and then to 300 K in a few ps. VASP, in r²SCAN at one k-point, with collinear spin from a ferromagnetic start, then relaxed each glass's atoms and volume at 0 K. So fast a quench leaves more disorder than a real glass has, and the composition may really crystallise or unmix.", "cell": "Number 1 of 4. One cell's values scatter about the glass's.", "atoms_in_the_cell": {"Fe": 51, "Ge": 49}, "structure": {"method": "A learned potential's quench, relaxed in r²SCAN by VASP.", "cubic_cell_side_angstrom": 11.316, "positions_angstrom": {"Fe": [[3.42, 0.92, 11.05], [0.14, 0.0, 10.97], [6.41, 5.07, 5.45], [7.43, 3.47, 3.85], [0.4, 2.4, 5.4], [8.55, 1.84, 2.48], [2.65, 8.17, 9.28], [2.96, 7.39, 3.69], [11.08, 10.91, 2.5], [10.58, 1.8, 9.52], [3.27, 7.0, 6.82], [7.5, 5.99, 2.51], [4.2, 9.18, 7.4], [2.91, 4.15, 11.11], [5.4, 5.03, 9.74], [2.17, 4.62, 6.99], [8.35, 5.58, 11.22], [5.67, 0.42, 5.98], [4.76, 2.51, 3.95], [6.01, 7.1, 6.73], [4.0, 6.82, 11.03], [2.44, 10.03, 3.37], [3.01, 5.7, 9.08], [5.88, 2.19, 1.71], [10.07, 5.66, 8.6], [7.61, 7.19, 9.26], [3.54, 3.36, 8.9], [1.63, 2.33, 7.5], [10.96, 2.18, 2.95], [10.25, 0.25, 4.73], [4.49, 0.16, 1.79], [7.55, 7.71, 4.82], [5.8, 0.11, 10.76], [1.34, 9.16, 7.41], [0.83, 6.19, 2.21], [10.62, 6.98, 4.13], [8.44, 6.36, 6.9], [0.8, 4.44, 9.46], [8.37, 3.88, 6.56], [5.26, 4.56, 0.73], [6.1, 9.42, 0.8], [1.37, 1.52, 1.24], [0.46, 9.62, 5.05], [2.26, 4.25, 3.21], [9.89, 1.37, 7.16], [9.93, 10.22, 6.71], [9.57, 4.47, 2.31], [8.27, 8.13, 0.43], [10.85, 5.5, 0.07], [2.48, 8.11, 1.23], [3.76, 5.29, 4.98]], "Ge": [[0.48, 9.21, 9.85], [9.43, 9.34, 4.19], [9.87, 10.87, 9.06], [2.82, 9.05, 5.48], [3.99, 0.23, 4.31], [1.33, 0.72, 3.96], [2.04, 10.52, 1.02], [1.44, 6.2, 5.11], [6.29, 6.84, 0.27], [10.8, 3.62, 7.43], [9.25, 2.38, 4.86], [6.28, 2.72, 6.06], [8.72, 5.48, 4.63], [7.36, 8.56, 2.61], [0.59, 3.82, 1.33], [3.54, 2.58, 1.75], [0.56, 8.58, 2.71], [11.24, 4.43, 4.13], [9.94, 7.46, 10.18], [2.79, 10.74, 8.85], [1.53, 6.57, 10.92], [7.7, 9.75, 10.03], [1.01, 6.68, 8.0], [4.05, 1.58, 7.37], [4.0, 9.52, 10.92], [10.06, 1.49, 0.74], [4.43, 9.0, 2.5], [10.56, 7.79, 6.48], [7.6, 3.7, 1.18], [9.88, 9.74, 0.85], [4.99, 7.42, 8.88], [6.0, 9.41, 5.77], [8.15, 8.71, 7.37], [9.66, 3.78, 10.29], [4.71, 4.85, 7.29], [7.24, 0.12, 1.4], [3.39, 5.88, 1.82], [2.78, 2.87, 5.29], [1.59, 2.08, 9.99], [5.53, 10.97, 8.35], [9.75, 6.88, 1.75], [5.33, 2.57, 10.44], [8.12, 2.14, 8.72], [7.58, 4.8, 8.67], [5.46, 4.64, 3.12], [5.34, 7.11, 4.23], [0.71, 0.18, 6.77], [7.92, 0.18, 6.49], [6.71, 0.96, 3.86]]}}, "density": {"method": "The volume that VASP's r²SCAN gave after the learned potential's quench.", "known_error": "Against 31 measured amorphous metals it was 3% high on average, and its root-mean-square error in a change was 9%.", "g_per_cm3": 7.34}}